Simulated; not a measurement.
{"title": "Fe dissolved in ZrC", "series": ["Fe in conducting carbides, between the sites", "Fe in conducting carbides, on a metal's site", "Fe in conducting carbides, on a non-metal's site", "Guests in ZrC, between the sites", "Guests in ZrC, on the C site", "Guests in ZrC, on the Zr site"], "method": "Plane-wave PAW DFT in our DFT code, in a neutral periodic cell of the ideal crystal, of fixed size, at 0 K, with no zero-point energy or spin–orbit coupling. The learned potential PET-OMat-S 1.0 proposed starting structures, and gives none of the values. r²SCAN relaxed them with quicker settings: a 2×2×2 k-mesh, a smearing of 0.2 eV, coarser grids, larger cores for a host's late metals, and plane waves that fade out around 390 eV. r²SCAN's energies are single points at those structures, on a 5×5×5 mesh (interpolated from a coarser one) with that cutoff at 510 eV and a search for lower electronic and magnetic states, and are extrapolated from a smearing of 0.1 eV to none. PBEsol, RPBE and optB86b-vdW gave single points on the coarse mesh, with spin only where r²SCAN has moments and with those structures stretched to each one's own lattice, and take r²SCAN's correction for the mesh.", "definitions": "A solution energy is that of putting one guest atom in the crystal, and is positive where that costs energy. The guest comes from body-centred cubic Fe, whose atoms' moments, in μB, are 2.6 in r²SCAN, 2.1 in PBEsol, 2.2 in RPBE and 2.1 in optB86b-vdW. A removed host atom goes to a reservoir at either of two limits. Each is where the host meets that pure element (hexagonal close-packed Zr; diamond) or, if that comes first, where the other element's vacancies cost nothing. Each method has its own limits, which are named as in r²SCAN. These are outer bounds, which ignore antisites, the host's other compounds and any that the guest would form. A relaxation volume is by how much the defect would swell a free crystal, from the cell's pressure. The strain energy is roughly what that swelling would take off the solution energy, and hasn't been taken off. A route's highest saddle includes the making of any vacancy, and so is its activation energy in equilibrium, along its easiest direction. Routes and sites that aren't listed aren't compared, and may be lower.", "known_errors": "These solution energies haven't been checked against measurements. Interstitials' barriers in compounds haven't been checked against measurements. In compounds, activation energies were on average 51% off the measured ones, and 9 of 10 were too high. That misses our mark for the values. In tests, a final mesh 1.6 times as dense moved 9 solution energies by 0.03 eV on average (0.9% of their size, and 0.06 eV at most). Cells of twice the size moved 15 solution energies by 0.05 eV on average (1.4% of their size, and 0.19 eV at most). VASP in our DFT code's place moved 9 solution energies by 0.01 eV on average (0.3% of their size, and 0.03 eV at most).", "doubts": ["Some of these results are doubtful; see the notes after them."], "host": {"name": "ZrC", "structure": "rock salt", "space_group": "Fm-3m (225)", "r²SCAN lattice constants, Å": [4.712, 4.712, 4.712], "r²SCAN bulk modulus, GPa": 230, "supercell": "128 sites, at least 13.33 Å from their images", "formation energy, eV per atom": {"r²SCAN": -1.06, "PBEsol": -0.93, "RPBE": -0.92, "optB86b-vdW": -0.99}, "r²SCAN mean Bader charges, e": {"Zr": 2.0, "C": -2.0}, "r²SCAN chemical potentials, in eV from the pure elements'": {"Zr-rich (where C vacancies cost nothing)": {"Zr": -0.98, "C": -1.14}, "C-rich": {"Zr": -2.13, "C": 0.0}}}, "sites": {"on the Zr site": {"solution energy, eV": {"against pure Zr": {"r²SCAN": 5.23, "PBEsol": 5.0, "RPBE": 4.77, "optB86b-vdW": 4.96}, "Zr-rich (where C vacancies cost nothing)": {"r²SCAN": 4.25, "PBEsol": 4.1, "RPBE": 3.81, "optB86b-vdW": 4.17}, "C-rich": {"r²SCAN": 3.1, "PBEsol": 3.13, "RPBE": 2.93, "optB86b-vdW": 2.98}}, "agreement": "r²SCAN, PBEsol, RPBE and optB86b-vdW put its value against pure Zr from 4.77 to 5.23 eV, a spread of 9% of r²SCAN's value.", "in r²SCAN": {"guest's nearest atoms' distances, Å": {"C": [2.3, 2.3, 2.3, 2.3, 2.3, 2.3]}, "guest's Bader charge, e": 1.13, "guest's Bader volume, Å³": 10.1, "guest's moment, μB": 2.87, "relaxation volume, Å³": -6.7, "those distances in the perfect crystal, Å": {"C": [2.36, 2.36, 2.36, 2.36, 2.36, 2.36]}, "guest's distance from the site, Å": 0.0, "largest move of a host atom, Å": 0.06, "strain energy of the fixed cell, eV": 0.02, "atoms around the guest (x y z from it, Å)": "C 0.00 0.00 -2.30; C 2.30 0.00 0.00; C 0.00 2.30 0.00; C 0.00 -2.30 0.00; C -2.30 0.00 0.00; C 0.00 0.00 2.30; Zr 2.34 2.34 0.00; Zr 2.34 0.00 -2.34; Zr 0.00 -2.34 -2.34; Zr 0.00 2.34 -2.34; Zr -2.34 0.00 -2.34; Zr 2.34 -2.34 0.00; Zr 2.34 0.00 2.34; Zr 0.00 2.34 2.34; Zr -2.34 2.34 0.00; Zr -2.34 -2.34 0.00; Zr 0.00 -2.34 2.34; Zr -2.34 0.00 2.34"}}, "on the C site": {"solution energy, eV": {"against pure C": {"r²SCAN": 5.35, "PBEsol": 5.37, "RPBE": 5.04, "optB86b-vdW": 5.3}, "Zr-rich (where C vacancies cost nothing)": {"r²SCAN": 4.21, "PBEsol": 4.4, "RPBE": 4.17, "optB86b-vdW": 4.12}, "C-rich": {"r²SCAN": 5.35, "PBEsol": 5.37, "RPBE": 5.04, "optB86b-vdW": 5.3}}, "agreement": "r²SCAN, PBEsol, RPBE and optB86b-vdW put its value against pure C from 5.04 to 5.37 eV, a spread of 6% of r²SCAN's value.", "in r²SCAN": {"guest's nearest atoms' distances, Å": {"Zr": [2.56, 2.56, 2.56, 2.56, 2.56, 2.56]}, "guest's Bader charge, e": -0.75, "guest's Bader volume, Å³": 17.0, "guest's moment, μB": 2.5, "relaxation volume, Å³": 12.3, "those distances in the perfect crystal, Å": {"Zr": [2.36, 2.36, 2.36, 2.36, 2.36, 2.36]}, "guest's distance from the site, Å": 0.0, "largest move of a host atom, Å": 0.2, "strain energy of the fixed cell, eV": 0.07, "atoms around the guest (x y z from it, Å)": "Zr 0.00 0.00 -2.56; Zr 2.56 0.00 0.00; Zr 0.00 2.56 0.00; Zr 0.00 -2.56 0.00; Zr -2.56 0.00 0.00; Zr 0.00 0.00 2.56; C 0.00 -2.36 -2.36; C -2.36 0.00 -2.36; C 2.36 2.36 0.00; C -2.36 -2.36 0.00; C 2.36 0.00 2.36; C 0.00 2.36 2.36; C 2.36 0.00 -2.36; C 0.00 2.36 -2.36; C 2.36 -2.36 0.00; C -2.36 2.36 0.00; C 0.00 -2.36 2.36; C -2.36 0.00 2.36"}}, "added, as an interstitial": {"solution energy, eV": {"r²SCAN": 5.45, "PBEsol": 5.39, "RPBE": 5.28, "optB86b-vdW": 5.42}, "agreement": "r²SCAN, PBEsol, RPBE and optB86b-vdW put it from 5.28 to 5.45 eV, a spread of 3% of r²SCAN's value.", "in r²SCAN": {"form": "The guest lies off the sites, 2.03 Å from the nearest.", "guest's nearest atoms' distances, Å": {"C": [1.97, 1.97, 1.98, 1.98], "Zr": [2.36, 2.36, 2.36, 2.36]}, "guest's Bader charge, e": 0.46, "guest's Bader volume, Å³": 8.4, "guest's moment, μB": 2.08, "relaxation volume, Å³": 16.9, "atoms around the guest (x y z from it, Å)": "C 1.14 1.14 -1.15; C 1.14 -1.15 1.14; C -1.15 1.14 1.14; C -1.14 -1.14 -1.14; Zr 1.35 -1.37 -1.37; Zr -1.37 1.35 -1.37; Zr -1.37 -1.37 1.35; Zr 1.36 1.36 1.36", "strain energy of the fixed cell, eV": 0.12}}}, "compared": {"Zr-rich (where C vacancies cost nothing)": {"lowest of these sites": {"r²SCAN": "C site", "PBEsol": "Zr site", "RPBE": "Zr site", "optB86b-vdW": "C site"}, "each route's highest saddle over the guest on its lowest site, or in a pair with a vacancy where that lies lower, eV": {"as an interstitial": {"r²SCAN": 2.57, "PBEsol": 2.12, "RPBE": 2.37, "optB86b-vdW": 2.38}, "by Zr vacancies": {"r²SCAN": 9.84, "PBEsol": 9.76, "RPBE": 8.58, "optB86b-vdW": 10.33}, "by C vacancies": {"r²SCAN": 2.37, "PBEsol": 1.92, "RPBE": 2.07, "optB86b-vdW": 2.11}}, "such a pair's depth under the lowest site, with its vacancy paid for and with no clusters, eV": {"on C sites": {"r²SCAN": 0.17, "PBEsol": 0.03, "RPBE": -0.13, "optB86b-vdW": 0.29}}, "lowest of these routes": {"r²SCAN": "by C vacancies", "PBEsol": "by C vacancies", "RPBE": "by C vacancies", "optB86b-vdW": "by C vacancies"}}, "C-rich": {"lowest of these sites": {"r²SCAN": "Zr site", "PBEsol": "Zr site", "RPBE": "Zr site", "optB86b-vdW": "Zr site"}, "each route's highest saddle over the guest on its lowest site, eV": {"as an interstitial": {"r²SCAN": 3.51, "PBEsol": 3.06, "RPBE": 3.25, "optB86b-vdW": 3.22}, "by Zr vacancies": {"r²SCAN": 8.5, "PBEsol": 8.76, "RPBE": 7.71, "optB86b-vdW": 8.8}, "by C vacancies": {"r²SCAN": 5.6, "PBEsol": 4.79, "RPBE": 4.7, "optB86b-vdW": 5.32}}, "lowest of these routes": {"r²SCAN": "as an interstitial", "PBEsol": "as an interstitial", "RPBE": "as an interstitial", "optB86b-vdW": "as an interstitial"}}}, "notes_on_the_results": {"doubts": ["The route by Zr vacancies has doubts, which its own record lists."]}, "run_times": ["r²SCAN relaxation of the perfect supercell, in our DFT code (128 atoms): 56 s on 16 vCPUs (AMD EPYC).", "r²SCAN single points at the full cutoff, on the fine mesh with a search for lower electronic states, and on the coarse mesh, in our DFT code (128 atoms): 635 s on 16 vCPUs (AMD EPYC).", "single points in PBEsol, RPBE, optB86b-vdW, in our DFT code (128 atoms): 146 s on 8 vCPUs (AMD EPYC).", "relaxations of a reference crystal or molecule in each functional, in our DFT code, 8 runs (2 to 8 atoms): 5 to 37 s each on 8 vCPUs (AMD EPYC).", "a search for single sites' forms with the learned potential PET-OMat-S 1.0, which only proposes structures, 2 runs (128 atoms): 94 to 145 s each on 4 vCPUs (AMD EPYC).", "r²SCAN relaxations of one site, in our DFT code, 2 runs (128 atoms): 332 to 408 s each on 8 vCPUs (Intel Xeon 6975P-C).", "r²SCAN single points at the full cutoff, on the fine mesh with a search for lower electronic states, and on the coarse mesh, in our DFT code, 4 runs (128 to 129 atoms): 29 to 48 s each on one H100.", "single points in PBEsol, RPBE, optB86b-vdW, in our DFT code, 3 runs (128 to 129 atoms): 25 to 58 s each on one H100.", "a search for forms and paths with the learned potential PET-OMat-S 1.0, which only proposes structures (129 atoms): 375 s on 8 vCPUs (AMD EPYC).", "a stretch of the search for the lowest path, which is many r²SCAN relaxations and elastic bands, in our DFT code (129 atoms): 145 s on one H100."]}